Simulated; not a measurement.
{"title": "Selective deposition: MoO₂Br₂ [dibromodioxomolybdenum] on a layer of the inhibitor SiMe₂(NMe₂)₂ [bis(dimethylamino)dimethylsilane] on amorphous SiO₂ with 4.1 OH per nm²", "layer": {"each_molecule_binds_by": "SiMe₂(NMe₂)₂ + H* → SiC₄H₁₂N* + C₂H₇N", "molecules_in_the_full_cell": 3, "molecules_per_nm2": 2.1, "note": "The layer is taken as given here, whether or not it would form and last at a process's temperature."}, "notation": "A star marks what is bound to the surface, and an inhibitor's group is written as its formula in square brackets.", "series": [{"series": "Selective deposition: MoO₂Br₂ [dibromodioxomolybdenum] on a layer of SiMe₂(NMe₂)₂ [bis(dimethylamino)dimethylsilane] on each surface", "what_changes": "the surface"}, {"series": "Selective deposition: each precursor on a layer of SiMe₂(NMe₂)₂ [bis(dimethylamino)dimethylsilane] on amorphous SiO₂ with 4.1 OH per nm²", "what_changes": "the precursor"}, {"series": "Selective deposition: MoO₂Br₂ [dibromodioxomolybdenum] on a layer of each inhibitor on amorphous SiO₂ with 4.1 OH per nm²", "what_changes": "the inhibitor"}], "method": {"slab": "The slab was cut from a glass that the learned potential PET-MAD-S 1.6 quenched from the melt, and that r²SCAN+rVV10 relaxed to zero stress. Its lower part is held, and the cut bonds there are capped with H or OH. That potential chose which silanols to condense, and annealed the top, and r²SCAN+rVV10 then chose among several forms. Learned potentials proposed the layer's packing. For this record DFT relaxed all but the 34 held atoms of the slab's 152 (Si₃₂C₁₂H₄₅N₃O₆₀), in a periodic cell of 12.05 by 12.04 Å at 91° (1.45 nm²) that is 30 Å high. Those atoms and that height are the full layer's.", "dft": "Plane-wave PAW DFT, with a cutoff of 540 eV (around which the plane waves fade out), the Γ point alone, Gaussian smearing of 0.01 eV and a dipole correction. Each gas is one molecule in a box, at the same cutoff. Structures were converged on r²SCAN+rVV10's own forces, to 0.05 eV/Å, or at worst 0.1, unless a doubt says otherwise, by our optimiser, in which a learned potential only chooses the next point. Each energy is then a single point with a search for lower electronic states, magnetic ones included. The values in HSE06-D3(BJ), optB88-vdW and rev-vdW-DF2 are such single points on r²SCAN+rVV10's structures, and not those methods' own minima or saddles.", "search": "The structures were proposed by the potential PET-MAD (PET-MAD-S 1.6, learned from r²SCAN without spin), with D3(BJ) added. For binding, the whole precursor was dropped on the layer from up to 32 starts, and the lowest were briefly annealed with the layer. A reaction's own start counts as bound too, unless the potential's way in to it has a hump that would hinder it. A lower start behind such a hump is noted, or listed as a reaction if it binds by over 1.8 eV. Each search's energies count from the lowest, in DFT, of a few forms of the layer alone, among them any lower one that it had itself made. These reactions were searched, unless a note says otherwise: the sort that is fastest on the clean face and up to two others, at the roomiest places that the layer leaves, and the likeliest of a few sorts of attack on the inhibitor. For each, the precursor was lowered into the layer from up to 32 starts, held with its bonds half made, and annealed. The lowest structures were climbed to saddles, or scanned along those bonds. Where the top was low, the precursor was also drawn back out by stages, to look for a higher point on its way in. DFT then converged the best path's top and its products, but didn't follow the path between them. A saddle has a negative curvature in DFT along the reacting bonds, and may have soft unstable motions besides. Where none was reached, the top is a structure that springs held, without the springs' energy, which can lie above or below the true saddle. Where the way in has a top too, the values are for the one whose free energy at 500 K is estimated to be higher, and each rate takes whichever is higher by its own method and temperature. A second learned potential also annealed some of the best structures, and its structure is used where DFT found that clearly lower. A lower pose or path, or another reaction altogether, may exist.", "warnings": "The optimiser's points go through the program's interface for dynamics, which can warn of a trajectory's energy whenever the search jumps to an unrelated structure. A real change of electronic state at a given structure shows against its single point, and is then listed as a doubt.", "states": "All of these are r²SCAN+rVV10's, unless a key names another method. An atom's number is its place in the cell, and a bonded neighbour is any atom within about 1.3 times the sum of the covalent radii, which at a saddle can be a mere contact. Energies count from the surface before the step, with any arriving gas far away. Atoms' moments are Hirshfeld's. A slab's gap and edges are those of the whole thin slab at its k-points, surface states and underside included, so they aren't the material's own. The dipole is the whole cell's, and is positive where its positive end is on top. The room above a site is the mean distance to the inhibitors' nearest heavy atom from points 1.5, 3 and 4.5 Å above it, each counted up to 6 Å. Positions are those of the precursor and the atoms that hold it, with the vacuum along +z.", "rates": "Rates are by transition-state theory, from each named method's energies on r²SCAN+rVV10's structures, with a value for each temperature. The spread is the range of the methods' logarithms. rev-vdW-DF2 and optB88-vdW are close kin, so their agreement shows little. Gases are ideal, with their translation, rigid rotation, symmetry number and spin. Calculated vibrations are r²SCAN+rVV10's harmonic ones, of the whole molecule and of the surface's light atoms that it engages. A small imaginary one counts as real, and any under 50 cm⁻¹ is raised to that. Vibrations from the clean face are r²SCAN+rVV10's harmonic ones for the same sort of state without the inhibitor, so they leave out any entropy that crowding takes. Estimated vibrations come from a rule of ours, which turns a gas's rigid motions into soft vibrations and is fitted to calculated ones, so their prefactors are only typical ones. On 919 calculated states, most of them outside that fit, it misses the free energy's thermal part by 12% on average (about 13-fold in a rate at 280 °C), and by far more with bulky ligands, so it's shifted to match a like calculated state where there is one. Every site is taken to cover 0.2 nm², to match the calculated one, to ignore its neighbours and to trap each molecule that strikes it while it's empty. Desorption follows from that by detailed balance. “At once” marks a constant over kT/h, about 10¹³ s⁻¹, where this theory fails and no spread is given. A reaction's rate is how fast an unreacted site is converted for good, if that were its only reaction. A product can fall back until its by-product leaves, or until a further step uses it up, which is assumed to take a second. Only the time that a site spends unreacted is counted, so a rate can exceed that step's. The rate includes the wait for a molecule, so it can't exceed the collisions, and methods that all reach that limit may still differ on the barrier. Tunnelling, other conformers and a weakly bound molecule's free gliding are left out, so the spread isn't the whole error. These are single steps on an ideal face, and not rates of growth."}, "known_errors": ["This method's transition states missed our check against measurements: r²SCAN+rVV10 put 18 of 19, mostly of small molecules on silicon and metals, lower against the gas than experiments do, and was off by 0.38 eV on average (76% of their mean size, or 3.7 decades in a rate at 250 °C), and rev-vdW-DF2 by 0.30 eV (59%). A second check judged r²SCAN+rVV10's mean errors by pass marks that we fixed beforehand. Its measurements are mostly of small molecules, and its desorptions mostly of weakly bound ones, near 200 K. The 55 free-energy barriers to desorption from metals were 22% off, mostly too high, which passes, but is no better than guessing one value for all (rev-vdW-DF2 was 30% off, mostly too low, and misses). Without Au and Ag r²SCAN+rVV10's error is 32%, which would miss. The 31 on bare oxides and graphite were 18% off, which passes (rev-vdW-DF2 was 29% off, and misses). The 20 prefactors of desorption were 1.5 decades off, mostly too high, which only just passes, but is no better than guessing one value for all. The 16 free-energy barriers to a first reaction on metals were 26% off, mostly too low, which misses (rev-vdW-DF2 was 26% off, mostly too low, and misses). The 14 free-energy barriers to a layer's decomposition on metals were 51% off, mostly too high, which misses, and is no better than guessing one value for all (rev-vdW-DF2 was 50% off, and misses). The worst was four times too high, in a perfect layer that left its fragments no free site, and 3 more layers gave no value. The 10 chances that a precursor reacts at a collision were 4.2 decades off, too high in 8, which misses, and is no better than guessing one value for all (rev-vdW-DF2 was 4.0 decades off, too high in 8, and misses). About half of those references are our estimates from the dose that saturates a face, whereas the calculation is for its best site. The 12 chances that H₂ or CH₄ reacts at a collision with a metal were 1.6 decades off, too high in 12, which passes (rev-vdW-DF2 was 1.0 decades off, too high in 10, and passes). The 43 full layers' densities were 27% off, which misses. On metals the outcome was right for 42 of 43 molecules that react on heating, and 18 of 27 that leave whole, which misses. Another 5 of its slowest cases hadn't ended. No rate was checked for a precursor of Mo, Ru or Hf, on a native oxide, or for any precursor on a layer.", "The layer is one packing in a small periodic cell, on an ideal slab, and a missing molecule repeats in every cell. A real layer has a range of gaps, and boundaries and dirt, and can spread aside to make room. A co-reactant can also change it, as by hydrolysing a silane's remaining ligands. So these numbers don't say whether a real film grows. No barrier in a layer has been checked against a measurement.", "Forty cases on layers were searched again, from another seed and with twice the effort. In r²SCAN+rVV10, 76 bound states moved by 0.06 eV on average (5% of the binding), and three were lower by 0.2 to 0.9 eV. 126 reactions' tops moved by 0.15 eV (13% of their mean distance from the gas's level): 12 were lower by 0.2 to 1.3 eV, and 14 higher by 0.2 to 1.0. So the fastest rate at 250 °C moved over a hundredfold on 17 of 75 faces. Both searches share their potentials and their rules for sites, and can miss the same path.", "Outside the rates, energies are electronic ones, extrapolated to no smearing, with no zero-point, thermal or entropy terms and no spin–orbit coupling. They hold for this slab and coverage, and the slab's size wasn't varied for this case.", "These are calculated steps on ideal slabs, and no forecast of whether or where a film grows, even where the methods agree. A rule that we built on such steps called 22 of 50 published cases of selective deposition rightly (44%), where always saying “no selectivity” gets 25.", "The SiO₂ slab isn't in its lowest form. The values here count from the slab as it was prepared, unless they say otherwise."], "doubts": ["This is one patch of 1.5 nm² of one glass, whose sites differ from each other and from other patches'. It has strained small rings, and hollows about 5 Å deep."], "on_the_full_layer": {"the_layer_alone": {"room_above_the_roomiest_site_Å": 3.6, "gap_eV": {"r²SCAN+rVV10": 3.87, "HSE06-D3(BJ)": 4.78}, "band_edges_from_the_vacuum_eV": {"r²SCAN+rVV10": {"highest_filled": -5.0, "lowest_empty": -1.13}, "HSE06-D3(BJ)": {"highest_filled": -5.66, "lowest_empty": -0.88}}, "dipole_e_Å": 0.12}, "binding": {"value": {"quantity": "adsorption energy of the whole precursor, which is negative where it binds", "eV": {"r²SCAN+rVV10": -0.86, "HSE06-D3(BJ)": -0.81, "optB88-vdW": -0.83, "rev-vdW-DF2": -0.7}, "agreement": "The slab's 4 methods with dispersion agree on the sign, and span 0.16 eV, or 19% of r²SCAN+rVV10's value."}, "held_by": "bonding of its Mo to an inhibitor's N", "shortest_distances_Å": {"its Mo to an inhibitor's N": 2.38}, "height_of_its_Mo_above_the_undisturbed_layer's_highest_heavy_atom_Å": 1.9, "bader_charge_of_the_bound_molecule_e": -0.2}, "reactions": [{"sort": "exchange of its Br with the face's O–H", "equation": "O–H* + MoO₂Br₂ → O–MoO₂Br* + HBr"}, {"sort": "an attack across the Si–O bond that anchors the inhibitor", "equation": "O–[C₄H₁₂NSi]* + MoO₂Br₂ → O–MoOBr₂(O[C₄H₁₂NSi])*", "outcome": "DFT converged a saddle, which in the learned potential leads from the whole precursor to the products. On the way in between the inhibitors, the potential found no hump that lay above both its own top of the reaction and a level 1.1 eV under the gas.", "values": [{"quantity": "energy of the saddle, from the layer and the gas apart", "eV": {"r²SCAN+rVV10": 0.77, "HSE06-D3(BJ)": 0.75, "optB88-vdW": 0.89, "rev-vdW-DF2": 1.13}, "agreement": "The slab's 4 methods with dispersion agree on the sign, and span 0.38 eV, or 49% of r²SCAN+rVV10's value."}, {"quantity": "barrier, from the bound precursor to the saddle", "eV": {"r²SCAN+rVV10": 1.62, "HSE06-D3(BJ)": 1.56, "optB88-vdW": 1.73, "rev-vdW-DF2": 1.84}, "agreement": "The slab's 4 methods with dispersion span 0.28 eV, or 17% of r²SCAN+rVV10's value."}, {"quantity": "reaction energy with all the products on the surface, from the layer and the gas apart", "eV": {"r²SCAN+rVV10": -0.31, "HSE06-D3(BJ)": -0.27, "optB88-vdW": -0.29, "rev-vdW-DF2": -0.1}, "agreement": "The slab's 4 methods with dispersion agree on the sign, and span 0.21 eV, or 68% of r²SCAN+rVV10's value."}], "states": [{"state": "the reaction's top", "energy_eV": 0.77, "lengths_Å": {"Si135–O154": 1.72, "Mo153–O98": 3.15, "Si135–O98": 1.78}, "height_of_its_Mo_above_the_undisturbed_layer's_highest_heavy_atom_Å": 0.0, "bonded_neighbours_Å": {"O98": "Si79 1.60, Si135 1.78", "Si135": "O154 1.72, O98 1.78, C136 1.86, C140 1.87, N145 2.09", "Mo153": "O155 1.68, O154 1.83, Br157 2.41, Br156 2.43", "O154": "Si135 1.72, Mo153 1.83"}, "bader_charges_e": {"O98": -1.67, "Si135": 3.11, "Mo153": 2.16, "O154": -1.28}, "moments_muB": {"cell": 0.0, "Mo153": 0.74, "N145": -0.54, "N127": -0.11}, "gap_eV": {"r²SCAN+rVV10": 1.05, "HSE06-D3(BJ)": 1.82}, "dipole_e_Å": 0.1}, {"state": "the products on the surface", "energy_eV": -0.31, "lengths_Å": {"Si135–O154": 1.71, "Mo153–O98": 1.94, "Si135–O98": 3.56}, "height_of_its_Mo_above_the_undisturbed_layer's_highest_heavy_atom_Å": -0.9, "bonded_neighbours_Å": {"O98": "Si79 1.63, Mo153 1.94", "Si135": "N145 1.70, O154 1.71, C136 1.85, C140 1.86", "Mo153": "O155 1.67, O154 1.82, O98 1.94, Br157 2.47, Br156 2.48", "O154": "Si135 1.71, Mo153 1.82"}, "bader_charges_e": {"O98": -1.41, "Si135": 3.09, "Mo153": 2.5, "O154": -1.23}, "gap_eV": {"r²SCAN+rVV10": 0.35, "HSE06-D3(BJ)": 1.12}, "dipole_e_Å": -0.1}]}], "not_searched": ["The clean face's reaction O–H* + MoO₂Br₂ → O–MoOBr₂(OH)* wasn't searched here."], "rates": {"celsius": [250, 400, 550], "gas_pressure_Pa": 10, "log10_collisions_with_a_site_per_second": [4.1, 4.1, 4.0], "the_whole_molecule": {"vibrations": "estimated", "entropy_of_adsorption_J_per_mol_K_at_400_C_and_1_bar": -197, "desorption": {"log10_prefactor_per_second_at_400_C": 18.1, "arrhenius_activation_energy_eV_at_400_C": {"r²SCAN+rVV10": 0.84, "rev-vdW-DF2": 0.69, "optB88-vdW": 0.82, "HSE06-D3(BJ)": 0.79}, "log10_rate_constant_per_second": {"r²SCAN+rVV10": [10.0, 11.9, 13.0], "rev-vdW-DF2": [11.5, 13.0, "at once"], "optB88-vdW": [10.2, 12.0, 13.1], "HSE06-D3(BJ)": [10.5, 12.2, "at once"], "spread": [1.5, 1.1, null]}}, "log10_share_of_sites_taken_if_it_did_not_react": {"r²SCAN+rVV10": [-5.9, -7.8, -9.0], "rev-vdW-DF2": [-7.4, -8.9, -9.9], "optB88-vdW": [-6.1, -7.9, -9.1], "HSE06-D3(BJ)": [-6.4, -8.1, -9.2], "spread": [1.5, 1.1, 0.9]}}, "reactions": [{"equation": "O–H* + MoO₂Br₂ → O–MoO₂Br* + HBr"}, {"equation": "O–[C₄H₁₂NSi]* + MoO₂Br₂ → O–MoOBr₂(O[C₄H₁₂NSi])*, where the inhibitor's group is in square brackets", "note": "By r²SCAN+rVV10 at 250 °C its product mostly falls back, so its rate rests on the assumed further step, and would be higher if that is quicker.", "vibrations": "estimated", "over_its_transition_state_from_the_bound_molecule": {"log10_prefactor_per_second_at_400_C": 13.2, "log10_rate_constant_per_second": {"r²SCAN+rVV10": [-3.0, 0.6, 2.9], "rev-vdW-DF2": [-5.0, -1.0, 1.6], "optB88-vdW": [-4.0, -0.1, 2.3], "HSE06-D3(BJ)": [-2.3, 1.1, 3.3], "spread": [2.7, 2.1, 1.7]}}, "log10_rate_per_site_per_second_if_it_were_the_only_reaction": {"r²SCAN+rVV10": [-11.2, -11.9, -12.3], "rev-vdW-DF2": [-13.2, -13.4, -13.6], "optB88-vdW": [-11.3, -12.0, -12.4], "HSE06-D3(BJ)": [-11.5, -12.2, -12.5], "spread": [2.0, 1.5, 1.3]}}]}}, "on_the_layer_with_one_molecule_missing": {"doubts": ["Some of these results are doubtful; see the notes after them."], "the_layer_alone": {"room_above_the_roomiest_site_Å": 5.0, "gap_eV": {"r²SCAN+rVV10": 3.87, "HSE06-D3(BJ)": 4.79}, "band_edges_from_the_vacuum_eV": {"r²SCAN+rVV10": {"highest_filled": -5.25, "lowest_empty": -1.38}, "HSE06-D3(BJ)": {"highest_filled": -5.95, "lowest_empty": -1.16}}, "dipole_e_Å": -0.1}, "binding": {"origin": "It was proposed on the full layer, and DFT began from that layer's structures less the missing molecule, since the search here had found nothing as low.", "value": {"quantity": "adsorption energy of the whole precursor, which is negative where it binds", "eV": {"r²SCAN+rVV10": -0.78, "HSE06-D3(BJ)": -0.79, "optB88-vdW": -0.77, "rev-vdW-DF2": -0.61}, "agreement": "The slab's 4 methods with dispersion agree on the sign, and span 0.18 eV, or 23% of r²SCAN+rVV10's value."}, "held_by": "bonding of its Mo to an inhibitor's N", "shortest_distances_Å": {"its Mo to an inhibitor's N": 2.37}, "height_of_its_Mo_above_the_undisturbed_layer's_highest_heavy_atom_Å": 0.7, "bader_charge_of_the_bound_molecule_e": -0.21, "notes_on_the_results": {"doubts": ["The search met a form of the layer that lies 0.30 eV below the one that it was given, and its energies count from that."]}}, "reactions": [{"sort": "exchange of its Br with the face's O–H", "equation": "O–H* + MoO₂Br₂ → O–MoO₂Br* + HBr"}, {"sort": "an attack across the Si–O bond that anchors the inhibitor", "equation": "O–[C₄H₁₂NSi]* + MoO₂Br₂ → O–MoOBr₂(O[C₄H₁₂NSi])*"}, {"sort": "exchange of its Br with the face's O–H, at another place", "equation": "O–H* + MoO₂Br₂ → O–MoO₂Br* + HBr"}], "not_searched": ["The clean face's reaction O–H* + MoO₂Br₂ → O–MoOBr₂(OH)* wasn't searched here."], "rates": {"celsius": [250, 400, 550], "gas_pressure_Pa": 10, "log10_collisions_with_a_site_per_second": [4.1, 4.1, 4.0], "the_whole_molecule": {"vibrations": "estimated", "entropy_of_adsorption_J_per_mol_K_at_400_C_and_1_bar": -191, "desorption": {"log10_prefactor_per_second_at_400_C": 17.9, "arrhenius_activation_energy_eV_at_400_C": {"r²SCAN+rVV10": 0.77, "optB88-vdW": 0.76, "HSE06-D3(BJ)": 0.78}, "log10_rate_constant_per_second": {"r²SCAN+rVV10": [10.4, 12.1, 13.1], "rev-vdW-DF2": [12.0, "at once", "at once"], "optB88-vdW": [10.5, 12.2, 13.2], "HSE06-D3(BJ)": [10.3, 12.0, 13.0], "spread": [1.7, null, null]}}, "log10_share_of_sites_taken_if_it_did_not_react": {"r²SCAN+rVV10": [-6.3, -8.0, -9.1], "rev-vdW-DF2": [-7.9, -9.2, -10.1], "optB88-vdW": [-6.4, -8.1, -9.1], "HSE06-D3(BJ)": [-6.2, -7.9, -9.0], "spread": [1.7, 1.3, 1.1]}}, "reactions": [{"equation": "O–H* + MoO₂Br₂ → O–MoO₂Br* + HBr"}, {"equation": "O–[C₄H₁₂NSi]* + MoO₂Br₂ → O–MoOBr₂(O[C₄H₁₂NSi])*, where the inhibitor's group is in square brackets", "note": "By r²SCAN+rVV10 at 400 °C its product mostly falls back, so its rate rests on the assumed further step, and would be higher if that is quicker.", "vibrations": "estimated", "over_its_transition_state_from_the_bound_molecule": {"log10_prefactor_per_second_at_400_C": 13.2, "log10_rate_constant_per_second": {"r²SCAN+rVV10": [-3.2, 0.5, 2.8], "rev-vdW-DF2": [-3.7, 0.1, 2.5], "optB88-vdW": [-3.1, 0.5, 2.8], "HSE06-D3(BJ)": [-4.0, -0.2, 2.3], "spread": [0.9, 0.7, 0.5]}}, "log10_rate_per_site_per_second_if_it_were_the_only_reaction": {"r²SCAN+rVV10": [-9.5, -9.4, -10.2], "rev-vdW-DF2": [-11.5, -11.0, -11.5], "optB88-vdW": [-9.5, -9.1, -10.0], "HSE06-D3(BJ)": [-10.2, -9.3, -10.1], "spread": [2.0, 1.9, 1.5]}}, {"equation": "O–H* + MoO₂Br₂ → O–MoO₂Br* + HBr, at another place", "vibrations": "calculated and from the clean face and estimated", "over_its_transition_state_from_the_bound_molecule": {"log10_prefactor_per_second_at_400_C": 13.2, "log10_rate_constant_per_second": {"r²SCAN+rVV10": [0.5, 3.3, 5.1], "rev-vdW-DF2": [0.5, 3.4, 5.2], "optB88-vdW": [1.6, 4.2, 5.8], "HSE06-D3(BJ)": [1.4, 4.0, 5.7], "spread": [1.1, 0.9, 0.7]}}, "log10_rate_per_site_per_second_if_it_were_the_only_reaction": {"r²SCAN+rVV10": [-5.8, -4.7, -4.0], "rev-vdW-DF2": [-7.3, -5.9, -4.9], "optB88-vdW": [-4.8, -3.9, -3.3], "HSE06-D3(BJ)": [-4.7, -3.9, -3.3], "spread": [2.6, 2.0, 1.6]}}]}, "notes_on_the_results": {"doubts": ["D3's coefficients for Mo switch near these structures, by a step of about 0.09 eV for each such atom, so HSE06-D3(BJ)'s values are less sure."]}}, "run_times": ["annealing of the layer with the learned potential PET-MAD and D3(BJ), 2 runs (135 to 152 atoms): 984 to 1,276 s each on 16 vCPUs (AMD EPYC).", "search for the precursor's poses on the layer with the learned potential PET-MAD and D3(BJ), 2 runs (140 to 157 atoms): 503 to 1,011 s each on 16 vCPUs (AMD EPYC, Intel Xeon).", "search for the precursor's reaction in the layer with the learned potential PET-MAD and D3(BJ), 5 runs (140 to 157 atoms): 2,089 to 3,209 s each on 16 vCPUs (AMD EPYC, Intel Xeon).", "r²SCAN+rVV10 relaxation of a molecule in the DFT code, with the learned potential PET-MAD choosing the steps, 2 runs (2 to 5 atoms): 19 to 25 s each on 8 vCPUs (AMD EPYC, Intel Xeon).", "r²SCAN+rVV10 single point of a molecule in the DFT code, with a search for lower electronic states, 2 runs (2 to 5 atoms): 16 to 58 s each on 8 vCPUs (AMD EPYC, Intel Xeon).", "r²SCAN+rVV10 relaxation, with the learned potential PET-MAD choosing the steps, 31 runs (135 to 157 atoms): 20 to 362 s each on 16 vCPUs (AMD EPYC, Intel Xeon).", "anneals by molecular dynamics, and relaxations with a learned potential, and not DFT, 11 runs (140 to 157 atoms): 121 to 174 s each on one shared H100.", "r²SCAN+rVV10 single point, with a search for lower electronic states, 22 runs (135 to 157 atoms): 67 to 391 s each on 16 vCPUs (AMD EPYC, Intel Xeon).", "r²SCAN+rVV10 search for a saddle in the DFT code, with the learned potential PET-MAD choosing the steps, 11 runs (140 to 157 atoms): 125 to 1,005 s each on 16 vCPUs (AMD EPYC, Intel Xeon).", "rev-vdW-DF2 single point, with a search for lower electronic states, 6 runs (135 to 152 atoms): 42 to 156 s each on 16 vCPUs (AMD EPYC, Intel Xeon).", "optB88-vdW single point, with a search for lower electronic states, 6 runs (135 to 152 atoms): 46 to 83 s each on 16 vCPUs (AMD EPYC, Intel Xeon).", "HSE06-D3(BJ) single point, with a search for lower electronic states (152 atoms): 14 s on one H200.", "rev-vdW-DF2 single point of a molecule in the DFT code, with a search for lower electronic states, 2 runs (2 to 5 atoms): 26 to 88 s each on 8 vCPUs (AMD EPYC, Intel Xeon).", "optB88-vdW single point of a molecule in the DFT code, with a search for lower electronic states, 2 runs (2 to 5 atoms): 15 to 45 s each on 8 vCPUs (AMD EPYC, Intel Xeon).", "HSE06-D3(BJ) single point of a molecule in the DFT code, with a search for lower electronic states, 2 runs (2 to 5 atoms): 53 to 97 s each on 8 vCPUs (Intel Xeon).", "rev-vdW-DF2 single points on 6 structures in the DFT code, with a search for lower electronic states, 2 runs (140 to 157 atoms): 458 to 853 s each on 16 vCPUs (Intel Xeon).", "optB88-vdW single points on 6 structures in the DFT code, with a search for lower electronic states, 2 runs (140 to 157 atoms): 444 to 1,289 s each on 16 vCPUs (Intel Xeon).", "HSE06-D3(BJ) single points on 6 structures in the DFT code, with a search for lower electronic states, 2 runs (140 to 157 atoms): 1,233 to 2,181 s each on 16 vCPUs (AMD EPYC, Intel Xeon).", "r²SCAN+rVV10 force constants by finite differences in the DFT code, 8 runs (135 to 157 atoms): 220 to 972 s each on 16 vCPUs (AMD EPYC, Intel Xeon).", "r²SCAN+rVV10 force constants by finite differences in the DFT code (5 atoms): 104 s on 8 vCPUs (AMD EPYC).", "HSE06-D3(BJ) single point, with a search for lower electronic states (135 atoms): 17 s on one H100.", "rev-vdW-DF2 single points on 9 structures in the DFT code, with a search for lower electronic states (140 atoms): 618 s on 16 vCPUs (Intel Xeon).", "optB88-vdW single points on 9 structures in the DFT code, with a search for lower electronic states (140 atoms): 760 s on 16 vCPUs (Intel Xeon).", "HSE06-D3(BJ) single points on 9 structures in the DFT code, with a search for lower electronic states (140 atoms): 2,057 s on 16 vCPUs (AMD EPYC).", "HSE06-D3(BJ) single point, with a search for lower electronic states, 4 runs (138 to 140 atoms): 188 to 629 s each on 16 vCPUs (AMD EPYC, Intel Xeon)."]}